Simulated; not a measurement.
{"series": "Capture at the levels of As_N–F_N in wurtzite GaN", "what_changes": "the charge", "about": "These values are gathered from the members' own records, and the series may have further members that aren't given here. A pair of members is compared in the methods that have both. The methods disagree on it if two put it in opposite orders, each by more than any stated margin, and it's otherwise too close to tell if one is within that margin. Signs are counted likewise. A percentage is null where the mean size is within the margin. Agreement between methods doesn't show that they're right.", "quantities": [{"quantity": "the level above the valence band, in eV", "methods_and_checks": ["DFT, in supercells of 120 to 224 sites, with the screened hybrid HSE06, r²SCAN with 1/ε∞ of exact exchange (DD-r²SCAN), the middle-range hybrid HISS and plain r²SCAN. Each has its own band edges and its own curves, along the line between the two charges' minima. A small v is a vacancy. HSE06's levels passed their lab check, missing 55 measured ones, mostly in Si, Ge and GaN, by 0.13 eV on average (10% of the gap), while HISS's and r²SCAN's failed it. HSE06's differences within a host missed by 0.14 eV, nearly their own mean size, its only three in oxides were about 0.4 eV too shallow, and no gate oxide or silicon nitride was checked."], "members": [{"member": "(+2/+1)", "note": "+1 is never the stable charge. Its own record has further notes.", "HSE06": 2.44, "DD-r²SCAN": 2.63, "HISS": 2.91, "r²SCAN": 1.82}, {"member": "(+1/0)", "note": "+1 is never the stable charge.", "HSE06": 1.96, "DD-r²SCAN": 2.21, "HISS": 2.37}]}, {"quantity": "the mean of the two charges' relaxation energies, in eV", "methods_and_checks": ["DFT, in supercells of 120 to 224 sites, with the screened hybrid HSE06, r²SCAN with 1/ε∞ of exact exchange (DD-r²SCAN), the middle-range hybrid HISS and plain r²SCAN. Each has its own band edges and its own curves, along the line between the two charges' minima. A small v is a vacancy. These missed their lab check: 20 in HSE06, mostly in GaN, were too large by 0.17 eV on average (53% of their mean), as an offset and not a factor, though changes within a host were good to 28%."], "members": [{"member": "(+2/+1)", "note": "+1 is never the stable charge. Its own record has further notes. HSE06's, DD-r²SCAN's, HISS's and r²SCAN's rest on an extended curve.", "HISS": 1.53}, {"member": "(+1/0)", "note": "+1 is never the stable charge.", "DD-r²SCAN": 1.04, "HISS": 1.15, "r²SCAN": 0.91}]}, {"quantity": "the classical barrier to capturing an electron, in eV, where the level is in the gap and the curves give one under 2.5", "methods_and_checks": ["DFT, in supercells of 120 to 224 sites, with the screened hybrid HSE06, r²SCAN with 1/ε∞ of exact exchange (DD-r²SCAN), the middle-range hybrid HISS and plain r²SCAN. Each has its own band edges and its own curves, along the line between the two charges' minima. A small v is a vacancy. These missed their lab check: half of 16 in HSE06 were 0.12 to 2.3 eV where the measured activation energy is under 0.09, so a high one doesn't show that the real capture is slow."], "members": [{"member": "(+2/+1)", "note": "+1 is never the stable charge. Its own record has further notes. HSE06's, DD-r²SCAN's, HISS's and r²SCAN's rest on an extended curve.", "HSE06": 0.06, "DD-r²SCAN": 0.02, "HISS": 0.03}, {"member": "(+1/0)", "note": "+1 is never the stable charge.", "HSE06": 0.01, "DD-r²SCAN": 0.04, "HISS": 0.06, "r²SCAN": 0.0}]}, {"quantity": "the classical barrier to capturing a hole, in eV, where the level is in the gap and the curves give one under 2.5", "methods_and_checks": ["DFT, in supercells of 120 to 224 sites, with the screened hybrid HSE06, r²SCAN with 1/ε∞ of exact exchange (DD-r²SCAN), the middle-range hybrid HISS and plain r²SCAN. Each has its own band edges and its own curves, along the line between the two charges' minima. A small v is a vacancy. These missed their lab check: half of 16 in HSE06 were 0.12 to 2.3 eV where the measured activation energy is under 0.09, so a high one doesn't show that the real capture is slow."], "members": [{"member": "(+2/+1)", "note": "+1 is never the stable charge. Its own record has further notes.", "r²SCAN": 0.07}, {"member": "(+1/0)", "note": "+1 is never the stable charge. HSE06's, DD-r²SCAN's, HISS's and r²SCAN's rest on an extended curve."}]}]}